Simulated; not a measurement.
{"formula": "RbCaF3", "space_group": "Pm-3m", "property": "relaxed structure and ground state", "method": {"name": "rev-vdW-DF2", "program": "VASP 6.6.1", "in_general": "The crystal is relaxed with density functional theory in VASP, a plane-wave PAW code, using rev-vdW-DF2, a nonlocal van der Waals functional, with spin. DFT starts from a learned potential's guess (PET-MAD or PET-OMat) where that lies near the starting structure, and from the starting structure too where the guess goes far. A few collinear magnetic orders are tried wherever a moment survives, and the relaxation keeps the starting symmetry unless such an order lowers it. All this is at 0 K, for perfectly ordered crystals, without zero-point energy, spin–orbit coupling or a Hubbard U. VASP gives the energies, forces and stresses, and our own optimiser moves the atoms and the cell, with the stress corrected for the finite cutoff."}, "values": {"volume_Å3_per_atom": 17.76, "density_g_per_cm3": 3.41, "formation_energy_eV_per_atom": -3.602, "band_gap_eV": 6.5, "least_direct_gap_eV": 6.63, "magnetic_order": "none"}, "structure": {"cell": {"a": 4.462}, "sites": [["Rb", "1a", 0, 0, 0], ["Ca", "1b", 0.5, 0.5, 0.5], ["F", "3c", 0, 0.5, 0.5]], "relaxed_in": "rev-vdW-DF2", "starting_structure": "a measured one from the Crystallography Open Database", "before_relaxation": {"space_group": "Pm-3m", "cell": {"a": 4.445}, "sites": [["Rb", "1a", 0, 0, 0], ["Ca", "1b", 0.5, 0.5, 0.5], ["F", "3c", 0, 0.5, 0.5]]}}, "measured": ["Measured at an unlisted temperature: a = 4.445 Å (Journal of Physics C 14, 1713, 1981; COD 1530112). The relaxed volume is 1.1% larger."], "notes_on_the_results": {"notes": ["Relaxed RbCaF₃: space group Pm-3m, 5 atoms in the primitive cell, 17.76 Å³ per atom, 3.41 g/cm³", "Neighbours: Rb has 12 F at 3.15 Å [RbF₁₂ cuboctahedron]. Ca has 6 F at 2.23 Å [CaF₆ octahedron]. F has 2 Ca at 2.23 Å (180° apart) and 4 Rb at 3.15 Å. The shortest Rb–Ca distance is 3.86 Å.", "Formation energy: −3.602 eV per atom, from bcc Rb (space group Im-3m), fcc Ca (space group Fm-3m) and F₂ molecules.", "Magnetism: no moments survive from a start with parallel spins.", "Band gap (rev-vdW-DF2): 6.50 eV, indirect, from R to Γ. The least direct gap is 6.63 eV, at Γ."]}, "run_times": {"this_calculation": ["VASP, rev-vdW-DF2 single point, 2 runs (5 atoms): 21 s (54 k-points, spin-polarised, light settings) and 75 s (256 k-points) on 16 vCPUs (AMD EPYC).", "The learned potential PET-OMat, finite-difference Hessian to precondition DFT's relaxation (5 atoms): 6 s on 4 vCPUs (AMD EPYC).", "VASP, rev-vdW-DF2 relaxation (5 atoms, 54 k-points, 3 steps): 30 s on 16 vCPUs (Intel Xeon).", "VASP, rev-vdW-DF2 single point with band energies (5 atoms, 5×5×5 k-mesh, bands at 77 k-points): 37 s on 16 vCPUs (AMD EPYC).", "Together these used 44 vCPU-minutes."]}}